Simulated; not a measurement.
{"formula": "CsSnI3", "space_group": "Pnma", "property": "relaxed structure and ground state", "method": {"name": "HSEsol", "program": "dft", "in_general": "The crystal is relaxed with density functional theory in a plane-wave PAW code, using HSEsol, a hybrid of PBEsol with a quarter of exact exchange at short range, with spin. DFT starts from a learned potential's guess (PET-MAD or PET-OMat) where that lies near the starting structure, and from the starting structure too where the guess goes far. A few collinear magnetic orders are tried wherever a moment survives, and the relaxation keeps the starting symmetry unless such an order lowers it. All this is at 0 K, for perfectly ordered crystals, without zero-point energy, spin–orbit coupling, a Hubbard U or long-range dispersion forces. Here r²SCAN relaxes each crystal first and searches its magnetic orders. HSEsol then relaxes it again on a coarser k-mesh, and its energy is corrected to the usual mesh by the change that r²SCAN shows between the two. In HSE06, where we tested it, that leaves an error of about 2 meV per atom in an insulator, and up to 20 in a metal. Where both functionals give a crystal no moments and a gap of over 0.15 eV, and r²SCAN shows that the coarser mesh displaces its structure, that is corrected in the same way.", "caveats": ["Spin–orbit coupling, which is left out, may narrow this gap. In our tests on 207 iodides, pooled over methods from PBE and r²SCAN to hybrids and G₀W₀, it took 0.2 eV off the gap in the median, and up to 0.5.", "HSEsol keeps HSE06's screening length, which HSE06's authors chose partly by its agreement with 13 solids' measured band gaps, and this crystal may have been among them.", "Two forms have this group. This is the black perovskite, and the yellow form is calculated apart."]}, "structure": {"cell": {"a": 8.764, "b": 12.236, "c": 8.427}, "sites": [["Cs", "4c", 0.0634, 0.25, 0.5205], ["Sn", "4a", 0, 0, 0], ["I", "4c", -0.0038, 0.25, 0.0617], ["I", "8d", 0.2051, 0.5317, 0.298]], "relaxed_in": "HSEsol", "starting_structure": "a calculated one from the Materials Project", "before_relaxation": {"space_group": "Pnma", "cell": {"a": 8.678, "b": 12.624, "c": 8.73}, "sites": [["Cs", "4c", 0.005, 0.25, 0.4906], ["Sn", "4a", 0, 0, 0], ["I", "4c", 0.0004, 0.25, 0.0198], ["I", "8d", 0.2024, 0.5083, 0.2972]]}}, "values": {"volume_Å3_per_atom": 45.18, "density_g_per_cm3": 4.65, "formation_energy_eV_per_atom": -1.02, "band_gap_eV": 0.9, "least_direct_gap_eV": 0.9, "magnetic_order": "none"}, "notes_on_the_results": {"notes": ["Relaxed CsSnI₃: space group Pnma, 20 atoms in the primitive cell, 45.18 Å³ per atom, 4.65 g/cm³", "Neighbours: Cs has 9 I at 3.86 to 4.60 Å [1 more I at 5.02 Å]. Sn has 6 I (2 at 3.10, 2 at 3.11 and 2 at 3.12 Å) [SnI₆ octahedron]. I1 has 2 Sn at 3.10 Å (161° apart) and 3 Cs (1 at 3.86, 1 at 3.91 and 1 at 4.60 Å). I2 has 2 Sn at 3.11 and 3.12 Å (155° apart) and 3 Cs (1 at 3.87, 1 at 4.09 and 1 at 4.12 Å).", "DFT ends in this structure both from the starting structure and from a learned potential's guess. Those two relaxations were in r²SCAN, from whose result HSEsol went on.", "Formation energy: −1.020 eV per atom, from bcc Cs (space group Im-3m), grey Sn (space group Fd-3m) and solid I₂ (space group Cmce).", "Magnetism: no moments.", "r²SCAN had relaxed the crystal to 47.28 Å³ per atom.", "Band gap (HSEsol): 0.90 eV, direct, at Γ. Spin–orbit coupling, which is left out, may narrow this gap. In our tests on 207 iodides, pooled over methods from PBE and r²SCAN to hybrids and G₀W₀, it took 0.2 eV off the gap in the median, and up to 0.5. On this structure r²SCAN's gap is 0.71 eV, and direct."]}, "run_times": {"this_calculation": ["r²SCAN single point, 4 runs (20 atoms): from 16 s (8 k-points) to 40 s (18 k-points, spin-polarised) on 4 vCPUs, summing to 2.1 min.", "r²SCAN single point, 2 runs (20 atoms, 64 k-points): 16 to 24 s each on 16 vCPUs.", "r²SCAN relaxation, 5 runs (20 atoms): from 8 s (18 k-points, 2 steps) to 60 s (24 k-points, 8 steps) on 16 vCPUs, summing to 2.6 min.", "r²SCAN relaxation (20 atoms, 8 k-points, 5 steps): 94 s on 4 vCPUs (Intel Xeon).", "HSEsol relaxation (20 atoms, 8 k-points, 7 steps): 11 min on 32 vCPUs (AMD EPYC).", "HSEsol single point (20 atoms, 8 k-points): 2.4 min on 32 vCPUs (AMD EPYC).", "r²SCAN single point with band energies (20 atoms, 24 k-points, bands at 52 k-points): 25 s on 16 vCPUs (AMD EPYC).", "r²SCAN single point with band energies (20 atoms, 24 k-points, bands at 4 k-points): 26 s on 4 vCPUs (Intel Xeon).", "HSEsol single point with band energies (20 atoms, 12 k-points, bands at 1 k-point): 2.3 min on 32 vCPUs (AMD EPYC).", "Together these used 9.5 vCPU-hours."]}}